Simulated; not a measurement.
{"formula": "Dy2HgO4", "space_group": "C2/m", "property": "relaxed structure and formation energy", "method": {"name": "r²SCAN", "program": "our DFT code", "known_error": "On compounds of trivalent lanthanides with 4f in the core in our tests, it missed measured volumes by 1.5% and five formation enthalpies by 0.1 eV per atom on average. Its competing phases and elements may have used any of our builds. Put on one zero, their energies agreed within 0.13 meV per atom in nine of ten, but about one magnetic run in fifty ended in another state."}, "notes": ["A learned potential took the relaxation's first steps, and DFT finished it. No distortion of lower symmetry was looked for, except any that an order of spins or orbitals brings, so the crystal may be unstable against one.", "The values with spin–orbit coupling rest on a further run, with no atom moved. All the others leave it out.", "The hull is built from a list of measured and predicted phases of these elements, in the same method. Most of those were relaxed by a learned potential and then loosely by DFT, which in a few left the potential's cell as it was.", "A label such as Dy1 counts that element's sites, in the structure's order.", "Our list of phases has no other structure of this formula, so none was compared.", "Dy is calculated as trivalent, with its 4f electrons held in the core, so their moment and levels are left out. Its PAW file is pslibrary's, regenerated with an added f projector that was set by agreement with VASP.", "Holding 4f in the core leaves false steps in formation energy from one lanthanide to the next. In our tests against measurement, and relative to La₂O₃, the sesquioxides in plain r²SCAN are bound too weakly by 0.4 eV for each Pr, 0.25 for Nd and 0.1 for Sm, and too strongly by up to 0.1 for Tb to Er and 0.2 for Tm. Gd's and Lu's, with 4f in the valence, are 0.15 and 0.2 too weak on that scale. The steps are smaller in alloys. The energy above the hull mostly cancels these steps. A frozen 4f shell overstates the lanthanides' contraction. In our r²SCAN tests against measured cells, insulators' volumes were typically 2% too large with Pr or Nd and 1 to 2% too small with Dy to Tm, against 0.5% too large with Y, La or Lu.", "The gap in r²SCAN is usually too narrow, but the 4f levels that are left out, above all Pr's and Tb's, can really lie inside a wide gap, and make the real one narrower still.", "Its values with spin–orbit coupling are our DFT code's without it, plus the changes that VASP finds in r²SCAN, since our DFT code can't add it with our PAW files that hold 4f electrons in the core."], "structure": {"cell": {"a": 13.521, "b": 3.608, "c": 10.037, "beta": 122.45}, "sites": [["Dy", "4i", 0.1189, 0, 0.4614], ["Dy", "4i", 0.3401, 0, 0.1996], ["Hg", "4i", 0.3867, 0, 0.8387], ["O", "4i", 0.0822, 0, 0.6528], ["O", "4i", 0.2672, 0, 0.3871], ["O", "4i", 0.298, 0, 0.9456], ["O", "4i", 0.4651, 0, 0.7186]], "relaxed_in": "r²SCAN", "before_relaxation": {"source": "a calculated one from the Open Quantum Materials Database", "space_group": "C2/m", "cell": {"a": 13.576, "b": 3.59, "c": 10.094, "beta": 122.95}, "sites": [["Dy", "4i", 0.1188, 0, 0.462], ["Dy", "4i", 0.3397, 0, 0.1988], ["Hg", "4i", 0.3874, 0, 0.8392], ["O", "4i", 0.0824, 0, 0.6519], ["O", "4i", 0.2661, 0, 0.3861], ["O", "4i", 0.2979, 0, 0.9468], ["O", "4i", 0.466, 0, 0.7178]]}}, "values": {"formation_energy_eV_per_atom": -2.932, "energy_above_hull_meV_per_atom": 0, "band_gap_eV": 2.73, "gap_is_direct": false, "least_direct_gap_eV": 2.79, "density_g_per_cm3": 9.48, "volume_Å3_per_atom": 14.76, "magnetic_order_without_4f_moments": "none", "formation_energy_with_spin_orbit_eV_per_atom": -2.925, "band_gap_with_spin_orbit_eV": 2.72, "least_direct_gap_with_spin_orbit_eV": 2.8, "dimensions_of_bonding": 3, "is_polar": false, "nearest_neighbours_Å": {"Hg–O": 1.99, "Dy–O": 2.21}, "neighbours": {"Dy1 and Dy2": "7 O at 2.21 to 2.55 Å", "Hg": "4 O (2 at 1.99 and 2 at 2.77 Å, the nearest two 176° apart) [HgO₄, with angles of 81, 85, 92 and 176°]", "O1": "4 Dy (2 at 2.21, 1 at 2.23 and 1 at 2.32 Å)", "O2": "4 Dy (2 at 2.33, 1 at 2.49 and 1 at 2.55 Å) and 2 Hg at 2.77 Å", "O3 and O4": "1 Hg at 1.99 Å and 3 Dy at 2.29 to 2.44 Å"}, "shortest_distances_of_other_pairs_Å": {"Hg–Hg": 3.04, "Dy–Hg": 3.4, "Dy–Dy": 3.61}, "lowest_mixture_of_other_formulas": [{"formula": "Dy2O3", "space_group": "Ia-3", "share_of_atoms": 0.714, "formation_energy_eV_per_atom": -3.911, "structure_is_from": "the Materials Project"}, {"formula": "HgO", "space_group": "Pnma", "share_of_atoms": 0.286, "formation_energy_eV_per_atom": -0.403, "structure_is_from": "the Materials Project"}], "energy_above_that_mixture_meV_per_atom": -23}, "notes_on_the_results": {"notes": ["Through its 7 O, Dy1 shares edges with 9 Dy and 3 Hg, and corners with 1 Dy and 2 Hg. Through its 7 O, Dy2 shares edges with 8 Dy and 2 Hg, and corners with 1 Dy and 2 Hg. Through its 4 O, Hg shares edges with 5 Dy, and corners with 4 Dy and 2 Hg (Hg–O–Hg 81°).", "The formation energy is relative to hcp Dy (taken without spin, though weak 5d moments would lower that metal by about 20 meV per atom in r²SCAN with 4f frozen), solid Hg and O₂ molecules.", "The relaxed crystal is itself among the listed phases, one built by analogy with a form of Y₂HgO₄.", "No moments survive from a start with parallel spins.", "The band gap is indirect, from a point near k = (1, 0.33, 0) to Γ. The least direct gap lies at Γ. Here k is in the reciprocal axes of the conventional cell.", "In VASP's r²SCAN, the gap with spin–orbit coupling is 2.72 eV, against 2.73 eV without it."]}, "run_times": {"relaxation_and_ground_state": ["The learned potential PET-OMat, first guess at the structure, which DFT may not use (14 atoms): 10 s on 4 vCPUs (Intel Xeon).", "Our DFT code, r²SCAN single point, 2 runs (14 atoms): 23 s (54 k-points, spin-polarised) and 24 s (200 k-points) on 4 vCPUs (Intel Xeon).", "Our DFT code, r²SCAN relaxation (14 atoms, 54 k-points, 6 steps): 5 s on 16 vCPUs (AMD EPYC).", "Our DFT code, r²SCAN single point with band energies (14 atoms, 54 k-points, bands at 106 k-points): 8 s on 16 vCPUs (Intel Xeon).", "Our DFT code, r²SCAN single point with band energies (14 atoms, 54 k-points, bands at 37 k-points): 31 s on 4 vCPUs (Intel Xeon)."]}}